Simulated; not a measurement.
{"formula": "ZrIrIn", "space_group": "Pnma", "property": "electric field gradients and quadrupole couplings", "method": {"name": "r²SCAN", "program": "dft", "known_error": "These runs use's own PAW data, which differ from the ground state's."}, "notes": ["The gradients are for atoms at rest. Vzz is the tensor's principal value of largest size. A coupling is the size of eQVzz/h, for the isotope's tabulated quadrupole moment Q (Stone, IAEA, INDC(NDS)-0833, 2021).", "Spin–orbit coupling is left out, which can move the gradients at and beside Ir and In. In our tests it moved some heavy elements' by next to nothing, and Bi's in Bi₂Se₃ by over half."], "caution": "Some of these results are doubtful; see the notes after them.", "values": {"sites": {"Zr": {"Vzz_1e21_V_per_m2": 4.65, "asymmetry": 0.42, "isotope": "91Zr", "quadrupole_coupling_size_MHz": 19.8, "highest_NQR_line_MHz": 5.75}, "Ir": {"Vzz_1e21_V_per_m2": 24.6, "asymmetry": 0.57, "Vzz_axis": "at 20° to its shortest bond (to Zr)", "isotope": "191Ir", "quadrupole_coupling_size_MHz": 485, "highest_NQR_line_MHz": 255}, "In": {"Vzz_1e21_V_per_m2": -8.89, "asymmetry": 0.96, "isotope": "115In", "quadrupole_coupling_size_MHz": 166, "highest_NQR_line_MHz": 25.4}}}, "structure": {"cell": {"a": 6.655, "b": 4.407, "c": 8.062}, "sites": [["Zr", "4c", 0.0179, 0.25, 0.1672], ["Ir", "4c", 0.2233, 0.25, 0.8906], ["In", "4c", 0.1399, 0.25, 0.5642]], "relaxed_in": "r²SCAN", "starting_structure": "a calculated one from the Alexandria database"}, "ground_state": {"method": "r²SCAN", "program": "dft", "energy_above_hull_meV_per_atom": 24, "magnetic_order": "none"}, "notes_on_the_results": {"notes": ["By Löwdin's projections in the DFT code, Ir's d orbitals hold 8.10 electrons, and dxy + dx²−y² − (dxz + dyz)/2 − dz² is +0.01, with z along the axis of Vzz. These counts move charge from anions to cations, so they compare only between sites with like neighbours, and to about 0.03 electron. A positive imbalance makes Vzz more positive, but uneven p orbitals, which aren't counted, often outweigh it.", "The gradient at Ir is less sure than the known error says.", "At Zr and In, a coarser mesh of k-points may change the gradient by up to a quarter, or by 0.04 × 10²¹ V/m² where it is small.", "Where the asymmetry is near 1, Vzz's sign and axis say little.", "The remaining notes are on the crystal's structure and ground state.", "Another structure of this formula, one from OQMD in space group P-62m, lies 20 meV per atom below the crystal."]}, "run_times": {"this_property": ["r²SCAN single point with electric field gradients (12 atoms, 792 k-points): 2.5 min on 4 vCPUs (Intel Xeon).", "r²SCAN single point with electric field gradients on a coarser k-mesh as a check (12 atoms, 400 k-points): 35 s on 4 vCPUs (Intel Xeon).", "r²SCAN single point (12 atoms, 400 k-points): 28 s on 16 vCPUs (Intel Xeon).", "Together these used 20 vCPU-minutes."]}}